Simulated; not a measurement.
{"formula": "Y2CoCrO6", "space_group": "P2_1/c", "property": "surface energy and band edges", "of": {"face": "(0 0 1)", "terminations": ["2 O, with CoCr at 0.39 Å beneath it as cut", "Y2O2, with 2 O at 1.48 Å beneath it as cut"]}, "method": {"name": "r²SCAN+U (U = 2.3 eV on Co and 1 eV on Cr) on a slab", "program": "dft"}, "notes": ["The cut breaks 21.0 Y–O (2.27 to 2.62 Å), 3.5 Co–O (1.92 Å) and 3.5 Cr–O (1.97 Å) bonds per nm², for the two new faces together.", "The slab's two sides differ, so its energy and stress are their means, and any pair of numbers is in the order of the terminations.", "With a U, the d or f electrons at a face may have several states, and no other was sought.", "The slab is bare and stoichiometric. A learned potential (PET-OMat) chose its cut.", "The remaining notes are on the crystal's structure and ground state.", "In our tests on oxides, the gap in r²SCAN with a U missed measured ones by 0.5 eV on average, and was about as often too wide as too narrow.", "r²SCAN+U can choose the wrong magnetic order, or give one to a crystal that really has none."], "caution": "Some of these results are doubtful; see the notes after them.", "values": {"mean_surface_energy_J_per_m2": null, "ionisation_energy_eV": null, "electron_affinity_eV": null}, "structure": {"cell": {"a": 5.2, "b": 5.484, "c": 9.079, "beta": 124.72}, "sites": [["Y", "4e", 0.2317, 0.0681, 0.7497], ["Co", "2a", 0, 0, 0], ["Cr", "2d", 0.5, 0, 0.5], ["O", "4e", 0.1398, 0.2013, 0.4478], ["O", "4e", 0.2509, 0.6965, 0.4485], ["O", "4e", 0.3482, 0.0315, 0.2466]], "relaxed_in": "r²SCAN+U (U = 2.3 eV on Co and 1 eV on Cr)", "starting_structure": "a guess, made by putting other elements into another crystal's structure, and relaxing or resizing it with learned potentials", "slab": {"atoms": 60, "thickness_A": 22.4, "surface_cell": {"a": 5.2, "b": 5.48, "gamma": 90.0}}}, "ground_state": {"method": "r²SCAN+U", "program": "dft", "energy_above_hull_meV_per_atom": 6, "magnetic_order": "ferromagnetic"}, "notes_on_the_results": {"notes": ["As cut, the slab has an electric field inside, from a polar cut or from charge that passes between its sides, and it wasn't relaxed. Another termination of this face needn't have one. Such a field tilts a slab's levels, and makes its energy depend on its thickness. So its figures are unreliable, and none is given as a value."], "on_the_method": {"known_error": "None applies, since it gives no value."}}, "run_times": {"this_property": ["The learned potential PET-OMat, first guess at the structure, which DFT may not use (20 atoms): 11 s on 4 vCPUs (AMD EPYC).", "The learned potential PET-OMat, screening and relaxations of candidate slabs, 4 runs: from 70 s (at most 96 atoms, 1 face) to 5.6 min (at most 96 atoms, 14 faces) on 16 vCPUs (AMD EPYC), summing to 11 min.", "r²SCAN+U relaxation in a fixed cell, 6 runs (spin-polarised, cell with vacuum): from 84 s (40 atoms, 12 k-points, 6 steps) to 5.0 min (80 atoms, 6 k-points, 9 steps) on 16 vCPUs (AMD EPYC), summing to 17 min.", "r²SCAN+U single point, 15 runs (spin-polarised): from 16 s (20 atoms, 4×4×4 k-mesh) to 12 min (60 atoms, 110 k-points, cell with vacuum) on 16 vCPUs, summing to 41 min.", "r²SCAN+U single point, 2 runs (20 atoms, 60 k-points, spin-polarised): 36 to 45 s each on 4 vCPUs (AMD EPYC).", "r²SCAN+U single point with band energies, 2 runs (spin-polarised, cell with vacuum): 3.5 min (60 atoms, 12 k-points, bands at 29 k-points) and 5.0 min (120 atoms, 6 k-points, bands at 17 k-points) on 16 vCPUs (AMD EPYC).", "r²SCAN+U single point with band energies (20 atoms, 36 k-points, bands at 1 k-point, spin-polarised): 27 s on 4 vCPUs (AMD EPYC).", "HSE06 single point with band energies (20 atoms, 36 k-points, bands at 6 k-points, spin-polarised): 60 s on 16 vCPUs (AMD EPYC).", "HSE06 single point, 2 runs (spin-polarised, cell with vacuum): 4.3 min (40 atoms, 6 k-points) and 13 min (80 atoms, 4 k-points) on 16 vCPUs (Intel Xeon).", "Together these used 26 vCPU-hours.", "These runs were for 5 cuts of its faces together."]}}